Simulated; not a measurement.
{"formula": "InNbTe2", "space_group": "P-6m2", "property": "Bader charges", "method": {"name": "r²SCAN+rVV10, with Bader's analysis of the density", "program": "our DFT code", "known_error": "In our tests on over 100 crystals, our DFT code's and VASP's mean charges of an element differed by 0.01 e in the median, and by about 0.3 e at most, in perchlorates, where our DFT code's match a calculation with all the electrons."}, "notes": ["A Bader charge is not an oxidation state: in a salt it's usually smaller, and in an alloy it also counts how the atoms share the space.", "Our own script averages the atoms' charges, and gives any maximum of the density on a bond between two like atoms of a non-metal or metalloid to those atoms.", "Electrons between the atoms, as in an electride, count as an atom's unless the density has a maximum there.", "The values leave out spin–orbit coupling."], "structure": {"cell": {"a": 3.628, "c": 10.003}, "sites": [["In", "1a", 0, 0, 0], ["Nb", "1d", "1/3", "2/3", 0.5], ["Te", "2g", 0, 0, 0.3178]], "relaxed_in": "r²SCAN+rVV10", "starting_structure": "a calculated one from the Alexandria database"}, "values": {"mean_charges_e": {"In": 0.23, "Nb": 1.12, "Te": -0.68}, "mean_basin_volumes_Å3": {"In": 33.9, "Nb": 15.7, "Te": 32.2}}, "ground_state": {"method": "r²SCAN+rVV10", "program": "our DFT code", "energy_above_hull_meV_per_atom": 105, "magnetic_order": "none"}, "run_times": {"this_property": ["Our DFT code, r²SCAN+rVV10 single point with Bader charges (4 atoms, 2,268 k-points): 29 s on 4 vCPUs (AMD EPYC)."]}}